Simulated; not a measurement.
{"step": "Ti(N(CH3)2)2Cl2* → Ti(CH3NCH2)(N(CH3)2)Cl2* + H*", "covered_by": "N(CH3)2*, 5 in the cell, or 3.7 a nm²", "face": "C54-TiSi₂(111)", "about": "Part of a network of reactions for the thermal atomic layer deposition of TiSi2 on itself. The slab was cut from the crystal at rev-vdW-DF2's lattice (a = 4.805, b = 8.267, c = 8.541 Å), and is 6.9 Å thick, with its lowest 42% of atoms held and Si outermost. In rev-vdW-DF2 it had the lowest surface energy of 26 endings of 9 low-index faces that aren't polar, each in its smallest cell, at chemical potentials midway between those of the film's equilibria with its two neighbouring solids. In rev-vdW-DF2's tests of this slab with Cl, CO and an adatom, a finer k-mesh than the energies' moved an energy of adsorption by up to 0.01 eV (1.1%), a wider cell (where the site was the same) by 0.006 eV (0.5%), and more held layers by 0.04 eV (3.5%), where the percentages are of those energies' mean size. The film is taken to be this form of the crystal, though it may grow in another, or be amorphous.", "method": "Plane-wave PAW DFT in our DFT code. rev-vdW-DF2 made the structures and vibrations, from starts that learned potentials proposed, and r²SCAN+rVV10, optB88-vdW and RPBE are single points on those structures. optB88-vdW is close kin to rev-vdW-DF2, so their agreement shows little. RPBE has no dispersion, so it binds large fragments too weakly, to the slab and to each other. A star marks what is adsorbed. Energies are electronic, with no zero-point energy unless they say so. PET-MAD ran with D3 dispersion. The slab is Ti24Si48, with its lowest 30 atoms held, in a cell of 1.36 nm² by 30 Å, with a dipole correction. Its k-mesh is 2×2 shifted for structures and 3×3 for energies, which are extrapolated from a Gaussian smearing of 0.2 eV. Each energy had a search for lower electronic states. rev-vdW-DF2's also tested for a magnet, and the other methods have spin only where it found one. In a bond or a structure the slab's atoms are marked (s) and the layer's (l), and z is from the slab's highest atom under the layer alone. Atoms count as bonded within 1.22 times the sum of their covalent radii plus 0.1 Å, and hollows of different stacking aren't told apart. Wavenumbers are with the slab held still, so by the reduced mass the stretch of a bond to one of its atoms is too low, by up to about half where that atom is much the lighter. The layer is held still too, so the stretch of a heavy atom's bond to one of its light atoms can be several times too low. The layer's copies are spectators, and whatever the equation names is added to them. Every structure has that same count, which stay whole on the slab but are arranged anew, and its energy is taken against the layer alone, as its own search arranged it, which needn't be the lowest way. What is added can squeeze the spectators into the rest of a small cell, which can cost more than on a wide face at this coverage. Only a metal atom that is added, bare or in a complex, may bond to spectators, and not if one of its ligands is their like. Any other bond to one counts as another species, and so as another step. Whether such a layer would form, or last at a process's temperature, isn't tested here. Each reactant and product is at its lowest found, in a cell of its own with the whole layer. But Ti(N(CH3)2)2Cl2* was sought by landing the free molecule, so a lower form may lie behind a barrier. A path may pass through such a form, and the values still count from the given one.", "the_layer_alone_in_rev-vdW-DF2": {"copies_by_their_bonds": {"N to 1 Si and 1 Ti": 3, "N to 1 Si": 2}}, "search": "The learned potential PET-MAD began 18 scans and 40 guesses with the bonds half made, tried tops in 64 further arrangements of the spectators, and refined the lowest. DFT tried 3 of its lowest paths, and a lower one may exist. Moves between sites, of the spectators too, are taken to be faster than the step.", "known_errors": ["Against 15 barriers of small molecules on Ru, Rh, Ir and NiAl, derived from measurements (three are those of functionals that match molecular beams, one of them RPBE), the mean absolute error was 0.41 eV (46% of the mean size) in rev-vdW-DF2, 0.50 (55%) in r²SCAN+rVV10, 0.35 (39%) in optB88-vdW and 0.16 (18%) in RPBE. On average rev-vdW-DF2 put the 7 from the gas 0.56 eV (77%) too low, the 5 splittings on the surface 0.29 eV (31%) too low and the 3 recombinations 0.28 eV (22%) too high. In rev-vdW-DF2, 29 differences between them of over 0.2 eV (0.87 on average) were 58% off, and 86% had the right sign. So rev-vdW-DF2 missed our pass mark (0.2 eV and 25%, with differences under 50% off and 85% right in sign). RPBE met it. Trends between faces are barely tested. No measured case had a halogen, a precursor or a large ligand, or was on Mo or a silicide.", "In all 26 whole reactions that were checked against tabulated enthalpies (of metal halides, carbonyls and RuO₄), all four methods put the way from the gaseous precursor to the film too far uphill, by a mean 1.6 to 1.9 eV a molecule (47% to 57% of the mean size). Their spread doesn't show this error, and how it's shared among the steps is unknown.", "That check is of clean faces. Among spectators only two values were checked, water's binding among O on Ru and CO's barrier to burning among O on Rh (with 0.44 of a layer, against the measured 0.5), and the mean absolute error was 0.18 eV (20% of the mean size) in rev-vdW-DF2, 0.33 (37%) in r²SCAN+rVV10, 0.18 (21%) in optB88-vdW and 0.27 (30%) in RPBE. These are too few for a pass.", "A lower arrangement may exist. A fragment that is no step's reactant has seldom had such a start.", "Of 161 random states and tops on covered faces, a search twice as long from another seed found one lower by over 0.1 eV for 29 (18%), by 1.12 eV at most, and only a higher one for 25. It found one for 1 of the 2 that had none.", "In 14 random cases with no spin in the narrower cells, VASP's r²SCAN+rVV10 gave the saddles' heights over their two ends within 0.008 eV of this program's on average (1.0% of their mean size), and 0.04 eV at worst."], "outcome": "The top is a saddle that was converged on DFT's forces, with a negative curvature along its mode. DFT relaxations from its two sides gave the structures before and after it. Those could stop at 0.05 eV/Å, so either may be a shelf and no true minimum.", "top_above_the_reactants_eV": {"covered": {"rev-vdW-DF2": 1.61, "r²SCAN+rVV10": 1.62, "optB88-vdW": 1.55, "RPBE": 1.87, "range": "0.32 eV, 19% of their mean size (0.07 eV without RPBE)"}, "clean": {"rev-vdW-DF2": 1.23, "r²SCAN+rVV10": 1.31, "optB88-vdW": 1.37, "RPBE": 1.34}}, "top_above_the_free_molecule_eV": {"covered": {"rev-vdW-DF2": 1.13, "r²SCAN+rVV10": 1.1, "optB88-vdW": 0.87, "RPBE": 2.09, "range": "1.22 eV, 94% of their mean size (0.26 eV without RPBE)", "signs": "agree"}, "clean": {"rev-vdW-DF2": -0.5, "r²SCAN+rVV10": -0.54, "optB88-vdW": -0.46, "RPBE": 1.51}}, "rise_of_the_top_from_the_clean_face_eV": {"rev-vdW-DF2": 1.64, "r²SCAN+rVV10": 1.63, "optB88-vdW": 1.33, "RPBE": 0.58, "range": "1.06 eV, 82% of their mean size (0.31 eV without RPBE)", "signs": "agree"}, "rates": {"about": "By transition-state theory, at kT/h over the highest in free energy of the top and the two sides, with no tunnelling, diffusion or count of equivalent paths. Where two fragments meet, a constant is per site, and is to be multiplied by both coverages. The adsorbate's atoms vibrate harmonically on a rigid slab, with imaginary modes and those under 50 cm⁻¹ raised to that, which understates the entropy of what is loosely bound. They leave out the layer's own vibrations and the entropy of its arrangements. The products apart have no energy here, so no rise to them is counted.", "°C": [200, 300, 400], "forward": {"rev-vdW-DF2_zero_point_change_to_the_top_eV": -0.16, "rev-vdW-DF2_prefactor_over_the_top_at_300_°C_per_s": "9.2e+11", "log10_rate_constant_per_s": {"rev-vdW-DF2": [-3.5, -0.8, 1.2], "r²SCAN+rVV10": [-3.7, -0.9, 1.0], "optB88-vdW": [-2.9, -0.3, 1.6], "RPBE": [-6.4, -3.1, -0.8], "range": [3.5, 2.8, 2.4], "range_without_RPBE": [0.8, 0.6, 0.6]}}, "from_the_gas": {"about": "Of an ideal gas that is trapped at every collision, and then either leaves or takes this step, on 15 sites a nm². It assumes a free way to where the path begins, which may be a ready hole in the layer, so the real chance may be orders of magnitude lower.", "collisions_per_site_and_s_at_10_Pa": [5600.0, 5100.0, 4700.0], "log10_chance_per_collision_if_the_way_in_is_free": {"rev-vdW-DF2": [-16.6, -14.5, -13.0], "r²SCAN+rVV10": [-16.2, -14.2, -12.8], "optB88-vdW": [-13.8, -12.2, -11.1], "RPBE": [-26.8, -22.9, -20.2], "range": [13.0, 10.7, 9.1], "range_without_RPBE": [2.8, 2.3, 1.9]}}}, "in_rev-vdW-DF2": {"apart": {"Ti(N(CH3)2)2Cl2*": "it lies clear of the slab", "H*": "H to 1 Si and 1 Ti"}, "along_the_path": {"before": {"eV_against_the_top_on_the_structures_mesh": -1.58, "parting_C7–H10_Å": 1.1, "bonded": "it lies clear of the slab"}, "top": {"eV_against_the_top_on_the_structures_mesh": 0.0, "parting_C7–H10_Å": 1.95, "bonded": "H to 1 Si"}, "after": {"eV_against_the_top_on_the_structures_mesh": -0.07, "parting_C7–H10_Å": 2.65, "bonded": "H to 1 Si"}}, "at_the_top": {"bonds_to_the_slab_Å": {"H10–Si(s)": [1.61]}, "own_bonds_Å": {"Ti1–N6": 2.03, "C2–N6": 1.47, "N6–C7": 1.32, "Ti1–N15": 1.88, "C11–N15": 1.45, "N15–C16": 1.45, "Ti1–Cl20": 2.27, "Ti1–Cl21": 2.27}, "bader_charge_e": -0.56, "bader_charges_e": {"Ti1": 1.83, "C2": 0.32, "N6": -1.19, "C7": 0.5, "C11": 0.34, "N15": -1.1, "C16": 0.34, "Cl20": -0.65, "Cl21": -0.64}, "work_function_eV": {"the_layer_alone": 3.29, "with_it": 3.12}, "moment_of_the_cell_μB": 0.62, "wavenumbers_cm-1": "132i 25 31 39 48 53 64 77 101 106 108 118 140 154 163 206 215 228 274 300 311 351 381 418 469 533 546 584 746 786 938 944 1041 1053 1078 1087 1105 1140 1223 1242 1260 1384 1389 1396 1413 1421 1429 1434 1440 1449 1460 1486 2874 2879 2914 2921 2927 2990 2998 3015 3019 3024 3154", "to_the_nearest_spectators_Å": ["H4–H(l) 2.44", "H8–C(l) 2.59", "Cl20–H(l) 2.86"], "structure_Å": "Ti1 0.00 0.00 5.41; C2 -2.19 2.03 4.82; H3 -1.44 2.77 5.11; H4 -2.81 2.46 4.02; H5 -2.81 1.81 5.69; N6 -1.54 0.80 4.35; C7 -2.12 0.18 3.33; H8 -1.78 -0.82 3.06; H9 -3.10 0.51 2.98; H10 -1.74 0.59 1.46; C11 0.23 2.12 7.41; H12 -0.61 2.79 7.68; H13 0.93 2.10 8.26; H14 0.75 2.55 6.54; N15 -0.25 0.78 7.10; C16 -0.94 0.14 8.21; H17 -1.29 -0.86 7.93; H18 -1.82 0.74 8.53; H19 -0.27 0.04 9.09; Cl20 2.06 0.59 4.63; Cl21 -0.39 -2.23 5.29; Si(s) -1.95 0.59 -0.14; H(l) -3.72 4.31 2.72; C(l) -3.70 -2.40 2.33; H(l) 1.57 -0.45 2.01"}}, "notes": ["Ti(N(CH3)2)2Cl2* is bound differently on the clean face (Ti to 2 Si and 1 Ti; N to 1 Si (×2)), so the two faces' values are of unlike states.", "The two faces' tops are bound in unlike ways, so their difference includes a change of path.", "In RPBE the reactant lies above the free molecule at this structure, so barriers and rates from that state mean little there."], "run_times": ["a search for a fragment's layers with the learned potential PET-MAD (180 atoms): 5,243 s on 16 vCPUs (AMD EPYC).", "anneals by molecular dynamics, and relaxations with a learned potential, and not DFT (117 atoms): 127 s on one shared H100.", "relaxations with a learned potential, and not DFT (117 atoms): 2 s on one shared H100.", "rev-vdW-DF2 relaxation of a slab in our DFT code, 4 runs (117 atoms): 136 to 201 s each on 16 vCPUs (AMD EPYC).", "rev-vdW-DF2 single point on a slab in our DFT code, with a search for lower electronic states, 3 runs (117 atoms): 80 to 831 s each on 16 vCPUs (AMD EPYC, Intel Xeon).", "a search for a fragment's poses with the learned potential PET-MAD (93 atoms): 564 s on 16 vCPUs (AMD EPYC).", "a search for a step's saddles with the learned potential PET-MAD, 2 runs (93 to 138 atoms): 1,083 to 3,290 s each on 16 vCPUs (AMD EPYC, Intel Xeon).", "a search for a fragment's poses among spectators with the learned potential PET-MAD (138 atoms): 841 s on 16 vCPUs (AMD EPYC).", "rev-vdW-DF2 search for a saddle and its ends in our DFT code, with the learned potential PET-MAD choosing the steps (138 atoms): 3,078 s on 16 vCPUs (Intel Xeon).", "r²SCAN+rVV10 single point on a slab in our DFT code, with a search for lower electronic states (117 atoms): 165 s on 16 vCPUs (AMD EPYC).", "optB88-vdW single point on a slab in our DFT code, with a search for lower electronic states (117 atoms): 160 s on 16 vCPUs (Intel Xeon).", "RPBE single point on a slab in our DFT code, with a search for lower electronic states (117 atoms): 57 s on 16 vCPUs (AMD EPYC).", "rev-vdW-DF2 single point on a slab in our DFT code, with a search for lower electronic states (138 atoms): 207 s on 32 vCPUs (AMD EPYC).", "r²SCAN+rVV10 single point on a slab in our DFT code, with a search for lower electronic states (138 atoms): 298 s on 32 vCPUs (AMD EPYC).", "optB88-vdW single point on a slab in our DFT code, with a search for lower electronic states (138 atoms): 388 s on 32 vCPUs (Intel Xeon).", "RPBE single point on a slab in our DFT code, with a search for lower electronic states (138 atoms): 133 s on 32 vCPUs (AMD EPYC).", "rev-vdW-DF2 force constants of an adsorbate by finite differences in our DFT code, 4 runs (138 atoms): 705 to 3,558 s each on 16 vCPUs (AMD EPYC, Intel Xeon)."]}